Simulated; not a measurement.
{"formula": "Ag", "space_group": "Fm-3m", "property": "the elastic constants, and the bulk, shear and Young's moduli", "method": {"name": "small strains, starting from the crystal as relaxed in revPBE", "program": "our DFT code", "run_in": "revPBE", "as_run": ["Our DFT code strained the relaxed crystal, in revPBE."], "in_general": "The cell is strained slightly along each independent direction, its atoms are relaxed, and the elastic constants are read from the stresses, in the ground state's own method and magnetic order. The moduli are Hill's means for a dense polycrystal at 0 K. They say how a perfect crystal gives at first, and nothing of when it yields or breaks. Our DFT code, VASP or ABINIT gives the forces and stresses, and our own scripts fit the constants to them. Outside our DFT code they also relax the atoms, and they correct VASP's stress for its cutoff."}, "notes": ["Our DFT code strained the relaxed crystal, in revPBE."], "values": {"bulk_modulus_in_GPa": 79, "shear_modulus_in_GPa": 25, "Young's_modulus_in_GPa": 67}, "structure": {"cell": {"a": 4.192}, "sites": [["Ag", "4a", 0, 0, 0]], "relaxed_in": "revPBE", "starting_structure": "a measured one from the Crystallography Open Database"}, "notes_on_the_results": {"notes": ["Elastic constants in GPa (atoms relaxed under strains of about 2%): C₁₁ = 96.9, C₁₂ = 70.0, C₄₄ = 36.9.", "A polycrystal, by Hill's mean: bulk modulus 79.0 GPa, shear modulus 24.6 GPa, Young's modulus 67.0 GPa, Poisson's ratio 0.36."]}, "run_times": {"this_calculation": ["Our DFT code, revPBE relaxation in a fixed cell for the elastic constants, 2 runs (1 atom, 27×27×27 k-mesh, 1 step): 13 to 16 s each on 4 vCPUs (AMD EPYC)."]}}